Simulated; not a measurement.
{"material": "Cu(001) on V₂C(111) (ζ-Fe₂N structure)", "family": "metal films on conducting carbides and nitrides", "design": {"metal": "Cu(001)", "substrate": "V2C(111)"}, "interface": "Cu(001) on V₂C(111) (ζ-Fe₂N structure)", "metal_structure": "fcc", "model": "A clean film on a clean face, at 0 K. It is strained to a common cell with at least six of its atoms to a layer, and never to a smaller one or a multiple of that, even where the two lattices match, so it usually meets the face at many different sites. The work of adhesion is the work to part them, or twice the metal's surface energy if that is less. The contact angle follows from it by the Young–Dupré equation.", "method": "r²SCAN+rVV10 with PAW at 450 eV, in the DFT code. The learned potential PET-MAD searched for the face's reconstruction and the film's placing, and DFT relaxed the lowest that it found, with the ceramic's lower half held and the film's outer layers rigid. There is no dipole correction. Each material's crystal and surface energy, and an insulator's band edges, were calculated once beforehand, and aren't among this design's timed runs.", "check_against_measurements": {"summary": "The work of adhesion was compared with published wetting, mostly read at second hand (Samsonov 1980, Xiao 1996, Nicholas 1998, Frage 2002, and others). Nearly all is of liquid drops, whose works were divided by 0.78, the median ratio of the liquids' measured tensions to the calculated surface energies. Only six pairs on these crystals were scored, too few for a verdict. Changes between Ag, Cu, Co and Ni on TiN were 0.89 J/m² off, against 1.68 for predicting none. The one change of substrate was 2.7 J/m² off, against a single doubtful angle for Co on ZrN, so the least change is supported only for a change of metal. On TiN and TiC, Ag, Cu, Co and Sn came out 0.5 to 1.2 J/m² too high. Pairs that reacted in the laboratory or were disputed were left out, though some are allowed here, such as Co on TiC. The angle was not scored, and the height is unchecked. Those six are all on the rock salt structure. Two that were found later, Cu on Mo₂C and Ag on Ti₂SnC, were missed by 0.1 and 0.2 J/m². The second was calculated to wet fully, so its value is just twice silver's surface energy. The other structures are unchecked, as are films of Sb, Bi and compounds.", "properties": {"work of adhesion": {"bar": "missed, with an error in a change of 1.30 J/m² where at most 0.45 was allowed, on 4 independent changes where 8 were needed", "least_change_taken_as_resolved": "1.5 J/m²"}}}, "caution": "Some of these results are doubtful; see the notes after them.", "work_of_adhesion_J_per_m2": 3.31, "work_to_part_J_per_m2": 3.31, "work_to_part_before_sides_relax_J_per_m2": 4.03, "work_to_part_by_PET_MAD_J_per_m2": 2.7, "given_back_as_sides_relax_J_per_m2": {"film": 0.61, "ceramic": 0.1}, "contact_angle_degrees": 50, "metal_surface_energy_J_per_m2": 2.02, "ceramic_surface_energy_mean_of_both_faces_J_per_m2": 3.33, "first_layer_above_highest_ceramic_atom_angstrom": 1.22, "first_layer_to_nearest_ceramic_atom": {"Cu–V": {"least_angstrom": 2.35, "mean_angstrom": 2.5, "film_atoms": 14, "film_atoms_near_the_least": 13, "near_means_within_angstrom": 0.35}, "Cu–C": {"least_angstrom": 1.96, "mean_angstrom": 2.69, "film_atoms": 14, "film_atoms_near_the_least": 5, "near_means_within_angstrom": 0.35}}, "in_the_top_angstrom_of_a_cell_of_the_bare_face": "3 V and 2 C", "area_angstrom2": 89.2, "film_principal_strains": [0.0234, -0.0181], "angle_as_laid_between_film_shortest_in_plane_bond_and_face_shortest_repeat_degrees": 21.9, "k_mesh": [4, 2, 1], "crystals": ["V₂C is indexed in Pbcn, with a = 4.503 Å, b = 5.727 Å, c = 4.994 Å, as DFT relaxed it. It started from the Crystallography Open Database's entry 1533881, which PET-MAD relaxed first."], "structure_relaxed_by_PET_MAD": {"cell_angstrom": [[-3.016, 6.632, 0.0], [-10.433, -6.632, 0.0], [0.0, 0.0, 25.959]], "elements": ["V", "V", "V", "V", "V", "V", "C", "C", "C", "C", "V", "V", "V", "V", "C", "C", "C", "C", "V", "V", "V", "V", "V", "V", "V", "V", "V", "V", "V", "V", "C", "C", "C", "C", "V", "V", "V", "V", "C", "C", "C", "C", "V", "V", "V", "V", "V", "V", "V", "V", "V", "V", "V", "V", "C", "C", "C", "C", "V", "V", "V", "V", "C", "C", "C", "C", "V", "V", "V", "V", "V", "V", "Cu", "Cu", "Cu", "Cu", "Cu", "Cu", "Cu", "Cu", "Cu", "Cu", "Cu", "Cu", "Cu", "Cu", "Cu", "Cu", "Cu", "Cu", "Cu", "Cu", "Cu", "Cu", "Cu", "Cu", "Cu", "Cu", "Cu", "Cu", "Cu", "Cu", "Cu", "Cu", "Cu", "Cu", "Cu", "Cu", "Cu", "Cu", "Cu", "Cu", "Cu", "Cu", "Cu", "Cu", "Cu", "Cu", "Cu", "Cu", "Cu", "Cu", "Cu", "Cu", "Cu", "Cu", "Cu", "Cu"], "positions_angstrom": [[-4.177, 0.775, 5.5], [-10.901, 0.775, 5.5], [-1.457, 0.414, 6.039], [-8.181, 0.414, 6.039], [-6.08, -1.429, 6.28], [-2.371, 5.203, 6.28], [-4.323, 5.074, 6.149], [-8.032, -1.559, 6.149], [-2.794, 1.931, 6.113], [-9.519, 1.931, 6.113], [-3.232, -1.666, 6.545], [-9.956, -1.666, 6.545], [-4.214, 3.2, 6.836], [-7.922, -3.432, 6.836], [-6.199, 3.021, 6.844], [-9.908, -3.612, 6.844], [-4.649, -0.273, 6.992], [-11.374, -0.273, 6.992], [-1.425, 2.971, 7.198], [-8.149, 2.971, 7.198], [-6.093, 1.109, 7.429], [-9.802, -5.524, 7.429], [-3.256, 0.838, 7.928], [-9.98, 0.838, 7.928], [-4.218, 5.711, 8.219], [-7.927, -0.921, 8.219], [-5.074, -1.198, 8.692], [-11.799, -1.198, 8.692], [-6.013, 3.531, 8.929], [-9.722, -3.101, 8.929], [-7.998, 3.458, 9.151], [-11.707, -3.174, 9.151], [-6.491, 0.142, 9.151], [-13.215, 0.142, 9.151], [-3.259, 3.301, 9.323], [-6.968, -3.331, 9.323], [-1.161, 1.538, 9.724], [-7.879, 1.528, 9.685], [-4.626, 4.689, 9.868], [-8.343, -1.954, 9.868], [-3.136, 1.368, 9.902], [-9.853, 1.371, 9.908], [-5.111, 1.261, 10.148], [-8.812, -5.352, 10.122], [-3.027, -0.607, 10.365], [-9.752, -0.604, 10.353], [-3.218, 5.785, 10.831], [-6.921, -0.892, 10.818], [-4.854, -2.643, 11.096], [-11.642, -2.622, 11.097], [-5.019, 3.72, 11.557], [-8.81, -2.904, 11.546], [-3.031, 1.834, 11.896], [-9.708, 1.817, 11.907], [-3.472, -1.568, 12.031], [-10.236, -1.53, 12.021], [-4.994, 1.806, 12.234], [-8.698, -4.844, 12.099], [-6.94, 1.522, 12.248], [-10.672, -4.987, 12.336], [-4.854, -0.16, 12.641], [-11.632, -0.138, 12.599], [-1.73, 2.945, 12.885], [-8.266, 2.9, 12.815], [-3.169, 6.403, 12.915], [-6.841, -0.346, 12.847], [-2.108, -0.407, 12.888], [-8.803, -0.466, 12.926], [-3.069, 4.437, 13.088], [-6.573, -2.288, 13.125], [-6.695, 3.856, 13.526], [-10.757, -2.566, 13.558], [-14.158, -0.09, 14.991], [-15.737, 3.046, 15.016], [-16.631, 0.743, 14.913], [-18.069, -1.224, 15.028], [-18.093, 4.214, 15.021], [-18.912, 1.81, 14.793], [-20.405, -0.254, 14.871], [-20.454, -2.869, 15.4], [-21.648, 2.086, 14.69], [-23.65, 0.658, 14.743], [-22.642, -1.785, 15.194], [-13.368, 2.194, 15.235], [-24.932, 2.628, 13.866], [-14.884, 5.566, 15.147], [-12.589, 0.587, 16.895], [-14.13, 3.9, 16.835], [-15.036, 1.485, 16.856], [-15.918, -0.836, 16.78], [-16.512, 4.859, 16.852], [-17.391, 2.514, 16.787], [-18.256, 0.234, 16.88], [-18.957, -2.204, 17.012], [-19.796, 3.443, 16.596], [-20.551, 1.153, 16.831], [-21.287, -1.203, 17.005], [-22.193, -3.672, 16.886], [-22.868, 1.959, 16.872], [-23.701, -0.368, 16.934], [-14.222, -0.094, 18.679], [-15.73, 3.222, 18.679], [-16.574, 0.853, 18.679], [-17.418, -1.515, 18.679], [-18.082, 4.17, 18.679], [-18.926, 1.801, 18.679], [-19.771, -0.568, 18.679], [-20.615, -2.936, 18.679], [-21.278, 2.748, 18.679], [-22.123, 0.38, 18.679], [-22.967, -1.989, 18.679], [-13.378, 2.275, 18.679], [-24.475, 1.327, 18.679], [-14.886, 5.591, 18.679], [-12.624, 0.617, 20.459], [-14.132, 3.933, 20.459], [-14.976, 1.564, 20.459], [-15.82, -0.805, 20.459], [-16.484, 4.88, 20.459], [-17.328, 2.512, 20.459], [-18.172, 0.143, 20.459], [-19.017, -2.226, 20.459], [-19.68, 3.459, 20.459], [-20.524, 1.09, 20.459], [-21.369, -1.278, 20.459], [-22.213, -3.647, 20.459], [-22.876, 2.038, 20.459], [-23.721, -0.331, 20.459]]}, "structure_relaxed_by_DFT": {"cell_angstrom": [[-3.016, 6.632, 0.0], [-10.433, -6.632, 0.0], [0.0, 0.0, 25.959]], "elements": ["V", "V", "V", "V", "V", "V", "C", "C", "C", "C", "V", "V", "V", "V", "C", "C", "C", "C", "V", "V", "V", "V", "V", "V", "V", "V", "V", "V", "V", "V", "C", "C", "C", "C", "V", "V", "V", "V", "C", "C", "C", "C", "V", "V", "V", "V", "V", "V", "V", "V", "V", "V", "V", "V", "C", "C", "C", "C", "V", "V", "V", "V", "C", "C", "C", "C", "V", "V", "V", "V", "V", "V", "Cu", "Cu", "Cu", "Cu", "Cu", "Cu", "Cu", "Cu", "Cu", "Cu", "Cu", "Cu", "Cu", "Cu", "Cu", "Cu", "Cu", "Cu", "Cu", "Cu", "Cu", "Cu", "Cu", "Cu", "Cu", "Cu", "Cu", "Cu", "Cu", "Cu", "Cu", "Cu", "Cu", "Cu", "Cu", "Cu", "Cu", "Cu", "Cu", "Cu", "Cu", "Cu", "Cu", "Cu", "Cu", "Cu", "Cu", "Cu", "Cu", "Cu", "Cu", "Cu", "Cu", "Cu", "Cu", "Cu"], "positions_angstrom": [[-4.177, 0.775, 5.5], [-10.901, 0.775, 5.5], [-1.457, 0.414, 6.039], [-8.181, 0.414, 6.039], [-6.08, -1.429, 6.28], [-2.371, 5.203, 6.28], [-4.323, 5.074, 6.149], [-8.032, -1.559, 6.149], [-2.794, 1.931, 6.113], [-9.519, 1.931, 6.113], [-3.232, -1.666, 6.545], [-9.956, -1.666, 6.545], [-4.214, 3.2, 6.836], [-7.922, -3.432, 6.836], [-6.199, 3.021, 6.844], [-9.908, -3.612, 6.844], [-4.649, -0.273, 6.992], [-11.374, -0.273, 6.992], [-1.425, 2.971, 7.198], [-8.149, 2.971, 7.198], [-6.093, 1.109, 7.429], [-9.802, -5.524, 7.429], [-3.256, 0.838, 7.928], [-9.98, 0.838, 7.928], [-4.218, 5.711, 8.219], [-7.927, -0.921, 8.219], [-5.074, -1.198, 8.692], [-11.799, -1.198, 8.692], [-6.013, 3.531, 8.929], [-9.722, -3.101, 8.929], [-7.998, 3.458, 9.151], [-11.707, -3.174, 9.151], [-6.491, 0.142, 9.151], [-13.215, 0.142, 9.151], [-3.259, 3.301, 9.323], [-6.968, -3.331, 9.323], [-1.162, 1.536, 9.707], [-7.88, 1.531, 9.691], [-4.628, 4.69, 9.868], [-8.343, -1.943, 9.856], [-3.134, 1.386, 9.898], [-9.849, 1.391, 9.898], [-5.118, 1.294, 10.102], [-8.819, -5.33, 10.075], [-3.038, -0.596, 10.332], [-9.768, -0.596, 10.308], [-3.2, 5.765, 10.799], [-6.898, -0.901, 10.778], [-4.851, -2.628, 11.078], [-11.624, -2.618, 11.073], [-5.03, 3.721, 11.567], [-8.787, -2.902, 11.53], [-3.022, 1.841, 11.871], [-9.696, 1.839, 11.872], [-3.476, -1.557, 12.025], [-10.235, -1.537, 11.984], [-4.978, 1.825, 12.238], [-8.686, -4.848, 12.073], [-6.934, 1.588, 12.232], [-10.655, -4.986, 12.29], [-4.842, -0.12, 12.562], [-11.606, -0.133, 12.569], [-1.706, 2.948, 12.859], [-8.284, 2.972, 12.817], [-3.134, 6.417, 12.874], [-6.828, -0.295, 12.775], [-2.071, -0.417, 12.815], [-8.801, -0.428, 12.786], [-3.007, 4.456, 13.035], [-6.658, -2.243, 13.049], [-6.809, 4.009, 13.592], [-10.717, -2.587, 13.531], [-14.137, -0.119, 14.896], [-15.728, 2.898, 14.861], [-16.666, 0.596, 14.806], [-18.457, -1.098, 14.901], [-18.037, 4.191, 14.902], [-18.852, 1.857, 14.559], [-20.625, -0.101, 14.722], [-20.407, -2.862, 15.32], [-21.653, 2.159, 14.641], [-23.556, 0.642, 14.646], [-22.569, -1.754, 15.069], [-13.358, 2.13, 15.134], [-24.908, 2.593, 13.846], [-14.854, 5.587, 15.052], [-12.555, 0.562, 16.792], [-14.102, 3.875, 16.684], [-15.009, 1.452, 16.741], [-15.854, -0.87, 16.672], [-16.46, 4.822, 16.724], [-17.348, 2.485, 16.662], [-18.171, 0.207, 16.806], [-18.884, -2.26, 16.906], [-19.701, 3.427, 16.529], [-20.481, 1.164, 16.718], [-21.232, -1.198, 16.883], [-22.171, -3.685, 16.741], [-22.844, 1.937, 16.774], [-23.666, -0.394, 16.821], [-14.178, -0.117, 18.545], [-15.686, 3.2, 18.545], [-16.53, 0.831, 18.545], [-17.374, -1.538, 18.545], [-18.038, 4.147, 18.545], [-18.882, 1.778, 18.545], [-19.726, -0.59, 18.545], [-20.571, -2.959, 18.545], [-21.234, 2.726, 18.545], [-22.078, 0.357, 18.545], [-22.923, -2.012, 18.545], [-13.334, 2.252, 18.545], [-24.431, 1.304, 18.545], [-14.842, 5.568, 18.545], [-12.58, 0.594, 20.326], [-14.088, 3.91, 20.326], [-14.932, 1.541, 20.326], [-15.776, -0.827, 20.326], [-16.44, 4.858, 20.326], [-17.284, 2.489, 20.326], [-18.128, 0.12, 20.326], [-18.972, -2.248, 20.326], [-19.636, 3.436, 20.326], [-20.48, 1.068, 20.326], [-21.325, -1.301, 20.326], [-22.169, -3.67, 20.326], [-22.832, 2.015, 20.326], [-23.677, -0.354, 20.326]]}, "notes_on_the_results": {"warnings": ["The first layer's atoms have moved sideways against one another by 0.7 Å in rms, so that layer has turned or rearranged under the rest of the film, and the results are for that structure. In PET-MAD this placing takes 2.70 J/m² to part, against a median of 2.70 for all 16.", "In every placing that PET-MAD tried, some atom left its layer, so this interface is not abrupt."]}, "run_times": ["search of a film's placings with PET-MAD (128 atoms): 167 s on 16 vCPUs (AMD EPYC).", "r²SCAN+rVV10 relaxation of a slab, 6 runs (56 to 128 atoms): 68 to 1,240 s each on 16 vCPUs (AMD EPYC, Intel Xeon)."]}